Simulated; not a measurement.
{"property": "adsorption energy beyond DFT", "adsorbate": "RuCp2", "adsorbate_name": "bis(cyclopentadienyl)ruthenium", "adsorbate_formula": "C10H10Ru", "surface": "bare TiN(100)", "series": ["Adsorption of compounds of Ru on bare TiN(100), changing the ligands", "Adsorption of the compounds MCp2 on bare TiN(100), changing the central atom M", "Adsorption of RuCp2 on the bare (100) faces of cubic nitrides and carbides, changing the compound", "Adsorption of RuCp2 on the metals, nitrides and oxides that meet in selective deposition, changing the surface"], "definition": "The energy of the slab with one adsorbate, less those of the relaxed clean slab and the free adsorbate, so that a negative one means binding. It has no zero-point, thermal or spin–orbit term.", "slab": "The slab was cut from the bulk crystal, with 4 atomic layers. The lowest 2 are held at the bulk's places. Its cell has 52 Ti and 52 N, and one adsorbate on one side, which is 0.86 per nm².", "structures": "A value beyond DFT is from single points on r²SCAN+rVV10's lattice and structures, and not at its own minimum. The structure with the adsorbate is the lowest found in which it stays whole, from poses that learned potentials proposed. Its C is near enough to the surface's Ti for a long or partial bond.", "methods": {"RPA": "Exact exchange and the RPA's correlation on PBEsol's orbitals, with PAW, cutoffs of 570 eV for the orbitals and 200 eV for the response, and the DFT code's own corrections for that cutoff and for the mesh. It takes the whole slab, without spin, in a cell 26 Å high, with a shifted 2×2 mesh, and the free adsorbate in a box. The slab has Fermi–Dirac smearing of 0.1 eV.", "the functionals": "Plane-wave PAW DFT, with a dipole correction and Gaussian smearing of 0.2 eV, extrapolated to none. r²SCAN+rVV10 relaxed the slabs at a cutoff of 570 eV with a shifted 2×2 mesh, and their energies are single points with a Γ-centred 3×3 mesh. rev-vdW-DF2 and vdW-DF2 each relaxed the lowest structure and its references again, with no search of its own (so a looser form may be lower in it) and with the slab scaled to its own lattice, at 510 eV (570 for vdW-DF2). The free adsorbate is in a box, at Γ with 0.01 eV of smearing, relaxed from a conformer that the learned potential OrbMol chose. The DFT code's cutoffs are the middle of a smooth edge, and its single points have its search for lower electronic states. The slab's runs have no spin, and that with the adsorbate was tested for a magnetic state."}, "known_errors": {"beyond DFT": "This sort of face and adsorbate is unchecked against measurements. In tests of convergence alone, a finer mesh or a higher response cutoff moved the RPA by 0.01 eV (1%) on average.", "the functionals": "Against 5 measured energies of small molecules on RuO₂, IrO₂ and TiN, r²SCAN+rVV10 failed our check. It missed them by 0.47 eV on average (41% of their mean), mostly binding too strongly. The other methods' errors in the energies were 31% in rev-vdW-DF2, 17% in vdW-DF2 and 36% in RPBE. None of those adsorbates had Ru. Against the RPA on its own structures, on Cu, Ru, Mo and TiN, r²SCAN+rVV10 bound molecules more strongly by 0.42 eV on average (44%, in 38 cases), and atoms and radicals by 0.45 eV (12%, in 17). rev-vdW-DF2 did so by 21% and 13%. In 70 random cases, two searches that were at least as thorough as this one differed by over 0.05 eV in five (by up to 1.2 eV, or about 50%), and in a sixth only one of them found a minimum with the molecule whole. So a lower structure is missed in a few per cent or more. In 25 cases, 1.3 to 2 times the area moved the energy by 0.02 eV on average (1%), and 0.19 at most. On ten metallic faces two more held layers moved CO's and O's energies by 0.06 eV on average (2%), and by 0.13 at most. "}, "adsorption_energy_eV": {"RPA": -0.57, "r²SCAN+rVV10": -0.74, "rev-vdW-DF2": -0.58, "vdW-DF2": -0.5}, "agreement": "All the methods agree on the sign.", "structure": {"about": "In Å, from the slab's nearest atom, with z along the outward normal.", "cell_ang": [[10.77, 0.0, 0.0], [0.0, 10.77, 0.0], [0.0, 0.0, 27.0]], "adsorbate": ["Ru 1.65 0.41 4.87", "C 0.97 1.50 6.63", "C 2.37 1.23 6.76", "C 2.55 -0.18 6.76", "C 1.26 -0.79 6.64", "C 0.29 0.25 6.56", "H 0.51 2.48 6.60", "H 3.15 1.97 6.83", "H 3.49 -0.70 6.85", "H 1.06 -1.85 6.62", "H -0.78 0.11 6.46", "C 2.69 1.26 3.15", "C 1.29 1.51 3.03", "C 0.62 0.25 2.96", "C 1.61 -0.78 3.05", "C 2.89 -0.15 3.17", "H 3.46 2.02 3.21", "H 0.81 2.48 2.99", "H -0.45 0.10 2.88", "H 1.42 -1.84 3.02", "H 3.84 -0.66 3.24"], "nearest_atoms_of_the_slab": ["Ti 0.00 0.00 0.00", "N 0.41 -2.08 0.14", "Ti 1.65 2.48 -0.01", "N -0.43 2.07 0.13", "N 3.72 2.90 0.14", "Ti 2.48 -1.65 -0.01", "N -2.08 -0.42 0.15", "N 4.55 -1.24 0.14", "N 2.07 0.41 0.08", "Ti 4.13 0.83 -0.01", "N 1.23 4.56 0.15", "N 2.89 -3.73 0.15", "Ti -0.84 4.14 -0.01", "Ti 0.82 -4.14 -0.01", "Ti -2.49 1.66 -0.01"]}, "run_times": ["the RPA on PBEsol's orbitals, in the DFT code, 2 runs (104 to 125 atoms): 297 to 326 s each on one H200.", "the RPA on PBEsol's orbitals, for the free adsorbate, in the DFT code (21 atoms): 56 s on one H200."]}